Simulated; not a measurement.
{"formula": "Ag2S3", "space_group": "Fdd2", "property": "lattice thermal conductivity", "of": {"temperature_K": 300}, "method": {"name": "harmonic phonons by finite displacements in r²SCAN+rVV10", "program": "Our DFT code for the forces and phonopy 4.13 for the interpolation, with our own scripts for the force constants and sums", "known_error": "In our tests of r²SCAN, 11 of 136 crystals with a measured structure had an imaginary mode, and in 7 crystals whose lowest mode was at 20i to 73i cm⁻¹, VASP's lay within 9 cm⁻¹ of it."}, "notes": ["The remaining notes are on the crystal's structure and ground state.", "r²SCAN+rVV10 puts Cu's and Ag's filled d levels too high, so such a compound's gap is typically 0.6 to 1.1 eV too narrow, and can close."], "caution": "Some of these results are doubtful; see the notes after them.", "values": {"conductivity_W_per_m_K": null}, "structure": {"cell": {"a": 12.162, "b": 16.744, "c": 4.385}, "sites": [["Ag", "16b", 0.049, 0.2071, 0], ["S", "8a", 0, 0, 0.3305], ["S", "16b", 0.1077, 0.0624, 0.0461]], "relaxed_in": "r²SCAN+rVV10", "starting_structure": "a calculated one from the Alexandria database"}, "ground_state": {"method": "r²SCAN+rVV10", "program": "our DFT code", "energy_above_hull_meV_per_atom": 113, "magnetic_order": "none"}, "notes_on_the_results": {"notes": ["No conductivity was calculated, since the Boltzmann equation needs every phonon to be real.", "There are imaginary modes at 2 of the 5 wavevectors that were calculated. The lowest calculated mode is 15i cm⁻¹ at Γ. It has 50% of its kinetic energy on Ag and 50% on S. S moves furthest. So the crystal would probably distort at 0 K, unless zero-point motion prevents it. Heat can make such a structure stable, which harmonic phonons can't show."]}, "run_times": {"this_property": ["Our DFT code, r²SCAN+rVV10 single point, 72 runs: from 14 s (10 atoms, 256 k-points) to 98 s (20 atoms, 128 k-points) on 16 vCPUs, summing to 41 min.", "Our DFT code, r²SCAN DFPT permittivity and Born charges with their ground state (10 atoms, 160 k-points, further k-points of its own for the field's response): 3.0 min on 4 vCPUs (Intel Xeon 6975P-C).", "phonopy, phonon spectrum and thermal properties from given force constants (10 atoms): 4 s on 4 vCPUs (AMD EPYC).", "phonopy, phonon density of states from given force constants (10 atoms): 3 s on 4 vCPUs (AMD EPYC).", "Together these used 11 vCPU-hours."]}}